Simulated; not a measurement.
{"formula": "La2Pd3PtGa2", "space_group": "P3m1", "property": "relaxed structure and formation energy", "method": {"name": "r²SCAN", "program": "dft", "known_error": "On alloys and other crystals with few anions or none in our tests, it missed measured formation enthalpies by 0.05 eV per atom and volumes by 1.5% on average. Its competing phases and elements may have used any of our builds. Put on one zero, their energies agreed within 0.13 meV per atom in nine of ten, but about one magnetic run in fifty ended in another state."}, "notes": ["A learned potential took the relaxation's first steps, and DFT finished it. No distortion of lower symmetry was looked for, except any that an order of spins or orbitals brings, so the crystal may be unstable against one.", "The values with spin–orbit coupling rest on a further run, with no atom moved. All the others leave it out.", "The hull is built from a list of measured and predicted phases of these elements, in the same method. Most of those were relaxed by a learned potential and then loosely by DFT, which in a few left the potential's cell as it was.", "In our tests the cohesive energies of 22 transition metals missed by 0.4 eV per atom on average, and a compound carries its elements' errors in proportion.", "The states at the Fermi level are averaged over about 0.1 eV.", "A label such as La1 counts that element's sites, in the structure's order.", "The formation energy is relative to double hcp La, fcc Pd (ferromagnetic in r²SCAN, unlike the real metal; the moments lower that metal by about 10 meV per Pd atom), fcc Pt and α-Ga.", "Our list of phases has no other structure of this formula, so none was compared."], "structure": {"cell": {"a": 4.425, "c": 9.732}, "sites": [["La", "1a", 0, 0, 0], ["La", "1b", "1/3", "2/3", 0.494], ["Pd", "1a", 0, 0, 0.3202], ["Pd", "1a", 0, 0, 0.6784], ["Pd", "1b", "1/3", "2/3", 0.806], ["Pt", "1b", "1/3", "2/3", 0.1794], ["Ga", "1c", "2/3", "1/3", 0.2412], ["Ga", "1c", "2/3", "1/3", 0.745]], "relaxed_in": "r²SCAN", "before_relaxation": {"source": "a calculated one from the Open Quantum Materials Database", "space_group": "P3m1", "cell": {"a": 4.475, "c": 9.595}, "sites": [["La", "1a", 0, 0, 0], ["La", "1b", "1/3", "2/3", 0.4955], ["Pd", "1a", 0, 0, 0.3251], ["Pd", "1a", 0, 0, 0.6739], ["Pd", "1b", "1/3", "2/3", 0.8144], ["Pt", "1b", "1/3", "2/3", 0.176], ["Ga", "1c", "2/3", "1/3", 0.242], ["Ga", "1c", "2/3", "1/3", 0.7454]]}}, "values": {"formation_energy_eV_per_atom": -0.931, "energy_above_hull_meV_per_atom": 36, "cohesive_energy_eV_per_atom": 4.87, "band_gap_eV": 0.0, "states_at_fermi_level_per_eV_per_atom": 0.48, "unenhanced_sommerfeld_coefficient_mJ_per_K2_per_mol_of_atoms": 1.13, "density_g_per_cm3": 9.38, "volume_Å3_per_atom": 20.63, "magnetic_order": "none", "formation_energy_with_spin_orbit_eV_per_atom": -0.922, "band_gap_with_spin_orbit_eV": 0.0, "states_at_fermi_level_with_spin_orbit_per_eV_per_atom": 0.48, "dimensions_of_bonding": 3, "is_polar": true, "nearest_neighbours_Å": {"Pd–Ga": 2.62, "Pt–Ga": 2.62, "La–Pd": 3.04, "La–Pt": 3.06}, "neighbours": {"La1": "3 Pt at 3.09 Å, 5 Pd (1 at 3.12, 1 at 3.13 and 3 at 3.18 Å) and 6 Ga (3 at 3.47 and 3 at 3.56 Å)", "La2": "7 Pd (1 at 3.04, 3 at 3.06 and 3 at 3.12 Å), 1 Pt at 3.06 Å and 6 Ga (3 at 3.53 and 3 at 3.55 Å)", "Pd1": "3 Ga at 2.67 Å, 3 Pt at 2.90 Å and 4 La (3 at 3.06 and 1 at 3.12 Å)", "Pd2 and Pd3": "3 Ga at 2.62 to 2.64 Å, 3 Pd at 2.84 Å and 4 La at 3.04 to 3.18 Å", "Pt": "3 Ga at 2.62 Å, 3 Pd at 2.90 Å and 4 La (1 at 3.06 and 3 at 3.09 Å)", "Ga1": "3 Pt at 2.62 Å, 3 Pd at 2.67 Å and 6 La (3 at 3.47 and 3 at 3.55 Å) [distorted icosahedron]", "Ga2": "6 Pd (3 at 2.62 and 3 at 2.64 Å) and 6 La (3 at 3.53 and 3 at 3.56 Å) [distorted icosahedron]"}, "lowest_mixture_of_other_formulas": [{"formula": "LaPdPtGa2", "space_group": "P4/nmm", "share_of_atoms": 0.375, "formation_energy_eV_per_atom": -1.002, "structure_is_from": "OQMD"}, {"formula": "LaPd2Ga", "space_group": "Pnma", "share_of_atoms": 0.3, "formation_energy_eV_per_atom": -0.898, "structure_is_from": "the Materials Project"}, {"formula": "La2Pd6Ga", "space_group": "R-3m", "share_of_atoms": 0.225, "formation_energy_eV_per_atom": -0.867, "structure_is_by_analogy": true}, {"formula": "LaPt", "space_group": "Cmcm", "share_of_atoms": 0.1, "formation_energy_eV_per_atom": -1.273, "structure_is_from": "the Materials Project"}], "energy_above_that_mixture_meV_per_atom": 36}, "notes_on_the_results": {"notes": ["No lower state came from starting with parallel or opposed spins."]}, "run_times": {"relaxation_and_ground_state": ["The learned potential PET-MAD, first guess at the structure, which DFT may not use (8 atoms): 9 s on 4 vCPUs (Intel Xeon).", "r²SCAN single point, 8 runs (8 atoms): from 11 s (81 k-points, spin-polarised) to 29 s (243 k-points, spin-polarised, light settings) on 4 vCPUs (AMD EPYC), summing to 2.6 min.", "r²SCAN single point, 4 runs (16 atoms, 128 k-points, spin-polarised, light settings): 12 to 28 s each on 16 vCPUs (AMD EPYC), summing to 77 s.", "r²SCAN relaxation (8 atoms, 243 k-points, 5 steps): 19 s on 4 vCPUs (AMD EPYC).", "r²SCAN single point with band energies (8 atoms, 300 k-points, bands at 191 k-points): 14 s on 16 vCPUs (AMD EPYC).", "r²SCAN single point with density of states (8 atoms, 144 k-points, 1,152-point k-mesh for the density of states): 25 s on 4 vCPUs (AMD EPYC).", "r²SCAN+SOC single point with density of states (8 atoms, 144 k-points, 1,152-point k-mesh for the density of states): 23 s on 16 vCPUs (AMD EPYC).", "Together these used 45 vCPU-minutes."]}}